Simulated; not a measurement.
{"formula": "Ga2O3", "space_group": "R-3c", "property": "a dopant's or impurity's charge states, levels and formation energy", "of": {"defect": "interstitial K"}, "series": ["Guests between the atoms in Ga2O3 (R-3c)", "K between the atoms in different crystals"], "results": {"r²SCAN": {"method": {"name": "r²SCAN supercell at one k-point, searched from several starting structures in PBEsol, with more supplied afterwards, corrected for its size, and set against HSE06's band edges, with the energies of the states that are stable or nearly so from a larger supercell of 190 atoms", "program": "VASP 6.6.1 for the supercells and the alignment of the band edges, and our DFT code for the host's permittivities, gap in HSE06 and competing phases, with our own scripts for the search, the relaxations and the size correction", "known_error": "As it's run here, against 10 measured levels of interstitials (all in Si or Ge), this method was 0.08 eV off on average, or 7% of the gap (18% at worst), where guessing mid-gap is 27% off. Any that it didn't find in the gap (2) count as at its edge. That passed our mark. The tests of the method as it's run here weren't blind: the calculation, and our rules for which values count, were refined after results on those cases had been seen, though nothing was fitted to them. Formation energies were checked only for 8 interstitial 3d metals in Si, and were 0.43 eV (16%) from measured ones on average, and mostly too low.", "formation_energies": "They are VASP's, all lowered by 0.24 eV, which is our DFT code's difference from it on single points at a charge of +1, each with its own elements. That is because VASP's PAW files here are lighter."}, "values": {"host_band_gap_in_HSE06_eV": 4.64, "stable_charges": [1, 0], "transition_levels": [{"charges": "+1/0", "rests_on": "a hydrogen-like model with r²SCAN's band mass", "above_valence_band_eV": 4.62, "below_conduction_band_eV": 0.02, "kind": "shallow donor"}], "formation_energy_with_fermi_level_at_valence_band_top_eV": {"+1": 3.43, "0": 8.05}, "formation_energy_with_fermi_level_in_mid_gap_eV": 5.75, "growth_for_these_energies": {"favours_the_defect": "most", "chemical_potentials_from_elements_at_0_K_eV": {"K": -1.53}, "in_equilibrium_with": ["solid GaO from our own calculations", "solid KGa₁₁O₁₇ (structure by analogy)"]}}, "bader_charges": {"method": "Bader's partition of r²SCAN's density in our DFT code, on VASP's structures and spins, in units of e. They are usually much smaller than formal charges.", "by_the_cell's_charge": {"+1": {"guest": 0.78, "nearest_neighbours": [{"element": "O", "count": 6, "mean_charge": -1.33, "in_the_perfect_crystal": -1.34}]}}}, "second_code": {"method": "Our DFT code repeated the stable states in r²SCAN as single points on VASP's structures and spins, with its own PAW files and its own energies of the elements. It then searched each for a lower electronic state, with the spin free and the atoms held. The structures, the band edges, any change in a larger supercell and any hydrogen-like estimate are taken from the first calculation, so those aren't checked.", "formation_energy_from_the_elements_in_mid_gap": {"VASP_eV": 4.46, "dft_eV": 4.22, "difference_as_percent": -5.4}, "search_by_charge": {"+1": "It found no state more than 0.05 eV lower."}}}, "HSE06": {"method": {"name": "HSE06 supercell at one k-point, with the atoms relaxed from where r²SCAN left them after a search in PBEsol, and from the structures that were supplied afterwards, and corrected for its size, with r²SCAN's changes of energy in a larger supercell of 190 atoms", "program": "Our DFT code, after the semilocal runs in VASP 6.6.1, with our own scripts for the search, the relaxations and the size correction", "known_error": "As it's run here, against 9 measured levels of interstitials (all in Si or Ge), this method was 0.13 eV off on average, or 12% of the gap (28% at worst), where guessing mid-gap is 26% off. Any that it didn't find in the gap (2) count as at its edge. That missed our pass mark, since it lacked over a fifth of the levels. It gave no value for 1 more. The tests of the method as it's run here weren't blind: the calculation, and our rules for which values count, were refined after results on those cases had been seen, though nothing was fitted to them."}, "values": {"host_band_gap_eV": 4.64, "stable_charges": [1, 0], "transition_levels": [{"charges": "+1/0", "rests_on": "a hydrogen-like model with r²SCAN's band mass", "above_valence_band_eV": 4.62, "below_conduction_band_eV": 0.02, "kind": "shallow donor"}]}}, "DD-RSH-CAM": {"method": {"name": "DD-RSH-CAM supercell at one k-point, with the atoms relaxed from where r²SCAN left them after a search in PBEsol, and from the structures that were supplied afterwards, and corrected for its size, with r²SCAN's changes of energy in a larger supercell of 190 atoms", "program": "Our DFT code, after the semilocal runs in VASP 6.6.1, with our own scripts for the search, the relaxations and the size correction", "known_error": "As it's run here, against 9 measured levels of interstitials (all in Si or Ge), this method was 0.23 eV off on average, or 20% of the gap (54% at worst), and mostly too high, where guessing mid-gap is 26% off. Any that it didn't find in the gap (2) count as at its edge. That missed our pass mark, since it lacked over a fifth of the levels. It gave no value for 1 more. The tests of the method as it's run here weren't blind: the calculation, and our rules for which values count, were refined after results on those cases had been seen, though nothing was fitted to them."}, "values": {"host_band_gap_eV": 5.89, "stable_charges": [1, 0], "transition_levels": [{"charges": "+1/0", "rests_on": "a hydrogen-like model with r²SCAN's band mass", "above_valence_band_eV": 5.87, "below_conduction_band_eV": 0.02, "kind": "shallow donor"}]}}}, "agreement": "The functionals r²SCAN, HSE06 and DD-RSH-CAM agree that this defect can turn positive (a donor level), and that it is stable at a charge of +1 and 0. A level counts here however deep it is, and needn't dope the crystal. The one level that can be compared is (+1/0): r²SCAN, HSE06 and DD-RSH-CAM make it shallow by the same hydrogen-like model, and differ by under 1% of the gap. These results aren't independent: they share the structures that were supplied, the hybrids otherwise start from r²SCAN's structures and spins, or from each other's, and try no other charge, and r²SCAN takes HSE06's band edges.", "formation_energy_from_the_elements_in_mid_gap": {"about": "The guest comes from its element at 0 K, and any atom that it replaces returns to its own, so no compound limits their chemical potentials. The Fermi level is in the middle of HSE06's gap, and each method has its own lowest charge there. The elements have r²SCAN's structures and magnetic orders in each method, but for weak moments and moves worth under 0.05 eV, and any change that r²SCAN found in a larger supercell is added in each. Unless it's noted otherwise, the r²SCAN and rev-vdW-DF2 values are VASP's, shifted by our DFT code's difference from it on single points in r²SCAN. The HSE06 value comes from the same code and supercells as its levels, with no dispersion forces. The rev-vdW-DF2 value comes from single points in VASP on r²SCAN's structures and spins, at each charge within 0.5 eV of the lowest in r²SCAN. HSE06's and rev-vdW-DF2's formation energies haven't been checked against measurements. The shift of VASP's values is 0.24 eV downwards.", "r²SCAN": {"program": "VASP, shifted towards our DFT code", "charge": 1, "energy_eV": 4.22}, "HSE06": {"program": "our DFT code", "charge": 1, "energy_eV": 4.35, "by_charge_with_fermi_level_at_valence_band_top_eV": {"+1": 2.03}}, "rev-vdW-DF2": {"program": "VASP, shifted towards our DFT code", "charge": 1, "energy_eV": 4.28}, "agreement": {"on_the_sign": "they agree", "spread_eV": 0.13, "spread_as_percent_of_the_mean_size": 3}}, "explaining_quantities": {"about": "These are for the first supercell, and the charges that came out stable, except those whose energy is only an estimate. Each functional relaxes from the last one's structure, and stops once it's predicted to gain under 8 meV more (16 in r²SCAN, after its first step), so distances may be a few hundredths of an Å off its own minimum, or still the last one's. One k-point can split bonds that should be equal, by as much as 6% for a soft centre in a narrow gap, and so a splitting of that size doesn't show a real distortion. A guest's move off its site may be false too. Orbitals are Kohn–Sham ones at the supercell's one k-point, which misses the band edges, and count from that functional's own valence-band top with no correction for the cell's charge, so they aren't transition levels. The nearest atoms needn't all be bonded.", "host_band_edges_on_r²SCAN's_structure_with_the_mean_potentials_aligned": {"r²SCAN": {"valence_band_top_eV": 0.0, "conduction_band_bottom_eV": 3.54}, "HSE06": {"valence_band_top_eV": -0.8, "conduction_band_bottom_eV": 3.83}}, "host_static_permittivity_in_r²SCAN_principal_values": [12.3, 12.3, 18.1], "r²SCAN": {"moments_and_shares": "within VASP's atomic spheres", "by_charge": {"+1": {"nearest_atoms_Å": {"O": [2.2, 2.22, 2.24, 2.49, 2.52, 2.64]}, "largest_move_of_a_host_atom_Å": 2.91, "the_cell's_moment_μB": 0, "highest_filled_orbital": {"eV": 0.89, "percent_on_the_guest": 8}, "lowest_empty_orbital": {"eV": 4.76, "percent_on_the_guest": 0}}}}, "HSE06": {"moments_and_shares": "Hirshfeld's and Voronoi's, in our DFT code", "by_charge": {"+1": {"nearest_atoms_Å": {"O": [2.21, 2.23, 2.24, 2.5, 2.53, 2.63]}, "largest_move_of_a_host_atom_Å": 2.92, "the_cell's_moment_μB": 0, "highest_filled_orbital": {"eV": 0.74, "percent_on_the_guest": 4}, "lowest_empty_orbital": {"eV": 5.89, "percent_on_the_guest": 0}}}}, "DD-RSH-CAM": {"moments_and_shares": "Hirshfeld's and Voronoi's, in our DFT code", "by_charge": {"+1": {"nearest_atoms_Å": {"O": [2.2, 2.23, 2.24, 2.5, 2.53, 2.61]}, "largest_move_of_a_host_atom_Å": 2.93, "the_cell's_moment_μB": 0, "highest_filled_orbital": {"eV": 0.67, "percent_on_the_guest": 4}, "lowest_empty_orbital": {"eV": 7.22, "percent_on_the_guest": 0}}}}}, "structure": {"host": {"relaxed_in": "r²SCAN", "relaxed_by": "our DFT code", "cell": {"a": 4.986, "c": 13.444}, "sites": [["Ga", "12c", 0, 0, 0.1446], ["O", "18e", 0.3036, 0, 0.25]], "starting_structure": "a measured one from the Crystallography Open Database"}, "defect_in_r²SCAN": {"supercell_vectors_Å": [[-4.986, -8.635, 0.0], [-9.971, 0.0, 0.0], [-4.986, -2.878, -8.962]], "the_16_nearest_atoms_from_the_guest_by_charge_Å": {"+1": [["O", -2.15, -0.13, 0.41], ["O", 1.36, -1.71, 0.42], ["O", 1.21, 1.83, 0.47], ["O", -0.73, -1.34, -1.97], ["O", -0.64, 1.44, -1.97], ["O", 1.82, 0.1, -1.9], ["Ga", -2.38, -1.4, -1.05], ["O", -0.83, 1.4, 2.53], ["O", -0.63, -1.54, 2.57], ["Ga", 2.62, 1.46, -0.74], ["Ga", -2.43, 1.48, 1.2], ["Ga", 0.08, 0.03, -3.11], ["Ga", 0.07, 2.92, -1.08], ["Ga", 0.13, -2.89, 1.2], ["O", -1.59, -2.68, 0.37], ["Ga", 2.58, -1.51, -1.05]]}}}, "notes": {"on all the methods": ["Charges from +1 to −1 were calculated, in a supercell of 80 atoms whose images lie 10.0 Å apart. There, at one mean-value k-point, away from Γ, VASP relaxed 25 defect structures with PBEsol, and then, with r²SCAN, the best at each charge that the defect held. A relaxation stops, often at its first step in the second functional, once it is predicted to gain under 4 meV more in the first or 8 meV in the second (16 after its first step), and that gain is counted. One that runs out of steps may have up to 50 meV left. The size correction (after Kumagai and Oba) uses a static permittivity of 12.3 to 18.1 by axis. Of the structures in PBEsol, 16 began from random places, at a charge of +1. An earlier best structure at each such charge was also relaxed further in PBEsol, towards a tolerance of 0.2 meV. Where PBEsol left other forms near the best there, the lowest few were relaxed in r²SCAN too. That stage found no clearly lower state that is counted. After all that, one more structure was supplied, since other runs of ours suggested a lower state or a further stable charge. At +1 there was one that we had reached by relaxations, at this charge or others, from a starting structure with the guest in a host atom's place and that atom beside it. That one was relaxed in r²SCAN in the first supercell and, if it was sound there, in the larger one, which decides. That lowered r²SCAN's own state by 0.64 eV at +1. Each form that we had reached so was also tried in PBEsol at any nearby charge where it seemed promising, and only the best were supplied.", "No search was made for a distortion that traps its electron on the host's atoms, and one so light is taken to stay free.", "But for what was supplied, only its likeliest places and some random ones were calculated, so a lower one may have been missed.", "A guest that takes a host atom's site, and leaves that atom between the others, can count as this defect too, but the search often misses such forms. The values aren't compared with those of the two as separate defects, which may cost less.", "At a charge of +1 it has in effect taken one Ga's site in the first supercell, so the atom without a site is the host's.", "Only the nearest neighbours are listed, so longer bonds may be left out.", "Every value leaves out spin–orbit coupling, which in r²SCAN hardly changes the host's gap.", "The host was relaxed with its symmetry kept. On a coarser k-mesh that both codes took, VASP's gap with the supercell's PAW files differs from our DFT code's in HSE06 by −0.019 eV (−0.4%), and in DD-RSH-CAM by −0.041 eV (−0.7%). The conduction-band bottom is set by our DFT code's gap, so depths below it from VASP's cells would change by as much against VASP's own.", "DD-RSH-CAM's share of exact exchange comes from the electronic permittivity in r²SCAN, and wasn't made self-consistent. Fitted to the screening in the random-phase approximation on r²SCAN's bands, its inverse range is 1.53 Å⁻¹.", "The search can still miss a lower structure. In 91 settled defects of a random sample, twelve further random starting structures at each charge that they held lowered the least energy at some Fermi level by over 0.1 eV in 11, in r²SCAN's first supercell. The median of those falls was 0.4 eV (17% of the gap), and the largest 1.9 eV. Counting unstable charges too, 27 of 424 states fell by over 0.1 eV. This record's search had one more round than was tested there, and how often that still misses a structure wasn't measured.", "To scale any error here, 0.1 eV is 2.2% of this crystal's gap in HSE06. The tests and other runs of ours that the methods' notes cite mostly used earlier builds of the programs."], "on r²SCAN": ["Aligned by the mean electrostatic potential, HSE06's valence-band top lies 0.80 eV below r²SCAN's, and its conduction-band bottom 0.29 eV above r²SCAN's, whose gap is 3.54 eV with the supercell's settings. Unless it is said below, a deep level stays put while those edges move, so its depth changes by that edge's shift.", "With r²SCAN, VASP also relaxed the states that are stable or nearly so in a larger supercell, of 190 atoms whose images lie 13.3 Å apart, and corrected them likewise. That changed their energies by +0.01 eV at +1. The results include those changes, while the structures are the first cell's. Any other charge takes the change of the nearest one that was repeated. Counting from the valence-band top, the first cell alone gave (+1/0) shallow, about 0.018 eV from the conduction-band bottom by a hydrogen-like model.", "The level (+1/0) is shallow: no deeper state of its electron was found by a search that began in PBEsol, and a hydrogen-like model with a calculated band mass of 0.26 free-electron masses binds it by roughly 0.018 eV.", "At a charge of +1, it has 6 O at 2.20 to 2.64 Å, and one Ga atom has moved 2.9 Å away from it.", "From its element at 0 K, whatever else that would form, it costs 1.53 eV less.", "O₂ is taken as no richer than at 1000 K and 1 bar, and all else is at 0 K.", "HSE06 often makes so wide a gap too narrow, by a few tenths of an eV or, in the widest, by over 2 eV, so levels may lie further from one edge or both than is given, and one just inside the true gap may be missed. The edges' error also passes into the formation energies of charged states, and of those with a shallow or localised carrier.", "The chemical potentials rest on energies at 0 K in r²SCAN, by our DFT code, of the elements, the host and any competing phases, each relaxed within its symmetry and searched for lower magnetic states in small cells. Those phases were picked from lists of known and predicted crystals by earlier calculations and learned potentials' estimates, so one may have been missed. Unmeasured cells that seem to be only the host with a little of the guest weren't counted.", "The potentials depend on a compound of which our lists have no measured structure. If it isn't really so stable, the defect would usually cost less.", "By these energies, which may misrank them, this crystal lies at least 17 meV per atom above another form of its formula. Competing phases that are at least four fifths that formula were raised by as much for that part of their atoms, or that difference would count many times over."], "on HSE06": ["Our DFT code then relaxed the perfect cell and three of the defect's structures in HSE06, on the same lattice. The perfect cell's atoms hardly moved. The valence-band top and the gap of 4.64 eV are HSE06's by our DFT code for the crystal's own cell, whose atoms were relaxed likewise, but on a k-mesh and with its symmetry kept. That hardly changed the gap.", "At each structure's end our DFT code searched for a lower electronic state, with the net spin free. The atoms were held in that search, so it can miss a state that is lower only once they have moved. For the states that count it found none more than 0.03 eV lower.", "Last, this hybrid relaxed the defect straight from each supplied structure. At +1 that gave the state that counts, whose gain on relaxing is from there.", "With r²SCAN, VASP also relaxed the states that are stable or nearly so in a larger supercell, of 190 atoms whose images lie 13.3 Å apart, and corrected them likewise. That changed their energies by +0.01 eV at +1. HSE06 wasn't run in that cell, and its energies at those charges are given the same changes. Any other charge takes the change of the nearest one that was repeated.", "As the Fermi level rises through the gap, the defect's charge goes from +1 to 0. (+1/0) is shallow: no deeper state of its electron was found, and a hydrogen-like model with a calculated band mass of 0.26 free-electron masses binds it by roughly 0.018 eV. No negative state was found to be stable in the gap.", "Counting from the valence-band top, the study from r²SCAN's energies, in the same gap, has (+1/0) shallow, about 0.018 eV from the conduction-band bottom by a hydrogen-like model.", "At a charge of +1, it has 6 O at 2.21 to 2.63 Å, and one Ga atom has moved 2.9 Å away from it.", "In HSE06 some of the charge is in a band at a charge of 0, so that state is left out.", "The defect's own relaxation in HSE06 gained 0.03 eV at +1.", "These further numbers aren't settled. A state at a charge of 0 isn't counted, since some of the charge is in a band. If it is counted, then by HSE06's own states, at +1 and 0, (+1/0) lies 1.78 eV inside the conduction band. The energy of so spread an electron depends on the cell. At its one k-point, the perfect crystal's lowest empty level lies 1.18 eV above the conduction-band bottom, and the electron gains up to 0.17 eV by exchange with itself.", "A shallow level's depth isn't the hybrid's own, since the model takes the mass and permittivity that the study in r²SCAN used. HSE06 often makes so wide a gap too narrow, by a few tenths of an eV or, in the widest, by over 2 eV, so levels may lie further from one edge or both than is given, and one just inside the true gap may be missed."], "on DD-RSH-CAM": ["Our DFT code then relaxed the perfect cell and three of the defect's structures in DD-RSH-CAM, on the same lattice. The perfect cell's atoms moved by up to 0.01 Å, which gained 0.00 eV, and the defect's structures were given the same moves beforehand. The valence-band top and the gap of 5.89 eV are DD-RSH-CAM's by our DFT code for the crystal's own cell, whose atoms were relaxed likewise, but on a k-mesh and with its symmetry kept. That hardly changed the gap. DD-RSH-CAM's share of exact exchange falls from 100% at short range to 25% at long range, which is the inverse of the crystal's electronic permittivity, and is half way between at 0.3 Å.", "At each structure's end our DFT code searched for a lower electronic state, with the net spin free. The atoms were held in that search, so it can miss a state that is lower only once they have moved. For the states that count it found none more than 0.03 eV lower.", "Last, this hybrid relaxed the defect straight from each supplied structure. At +1 that gave the state that counts, whose gain on relaxing is from there.", "With r²SCAN, VASP also relaxed the states that are stable or nearly so in a larger supercell, of 190 atoms whose images lie 13.3 Å apart, and corrected them likewise. That changed their energies by +0.01 eV at +1. DD-RSH-CAM wasn't run in that cell, and its energies at those charges are given the same changes. Any other charge takes the change of the nearest one that was repeated.", "As the Fermi level rises through the gap, the defect's charge goes from +1 to 0. (+1/0) is shallow: no deeper state of its electron was found, and a hydrogen-like model with a calculated band mass of 0.26 free-electron masses binds it by roughly 0.018 eV. No negative state was found to be stable in the gap.", "Counting from the valence-band top, the study from r²SCAN's energies, in HSE06's gap of 4.6 eV, has (+1/0) shallow, about 0.018 eV from the conduction-band bottom by a hydrogen-like model.", "At a charge of +1, it has 6 O at 2.20 to 2.61 Å, and one Ga atom has moved 2.9 Å away from it.", "In DD-RSH-CAM some of the charge is in a band at a charge of 0, so that state is left out.", "The defect's own relaxation in DD-RSH-CAM gained 0.08 eV at +1.", "These further numbers aren't settled. A state at a charge of 0 isn't counted, since some of the charge is in a band. If it is counted, then by DD-RSH-CAM's own states, at +1 and 0, (+1/0) lies 1.81 eV inside the conduction band. The energy of so spread an electron depends on the cell. At its one k-point, the perfect crystal's lowest empty level lies 1.25 eV above the conduction-band bottom, and the electron gains up to 0.48 eV by exchange with itself.", "A shallow level's depth isn't the hybrid's own, since the model takes the mass and permittivity that the study in r²SCAN used. In our tests on oxides of Zn, Cd or main-group metals, DD-RSH-CAM's gap was usually wider than the measured one, in nine of them by 0.7 eV on average. So this gap may be too wide, and levels may lie nearer one edge or both than is given."]}, "run_times": ["HSE06 single point, with a search for lower states, in our DFT code (80 atoms): 212 s on 8 vCPUs (AMD EPYC).", "HSE06 relaxation, with a search for lower states, in our DFT code, 3 runs (80 to 81 atoms): 111 to 1,231 s each on 8 vCPUs (AMD EPYC, Intel Xeon).", "HSE06 band edges of the host in our DFT code (10 atoms): 11 s on 16 vCPUs (AMD EPYC).", "HSE06 relaxation of the host's own cell in our DFT code (10 atoms): 19 s on 8 vCPUs (AMD EPYC).", "DD-RSH-CAM single point, with a search for lower states, in our DFT code (80 atoms): 341 s on 8 vCPUs (AMD EPYC).", "DD-RSH-CAM relaxation, with a search for lower states, in our DFT code, 3 runs (80 to 81 atoms): 235 to 2,074 s each on 8 vCPUs (AMD EPYC, Intel Xeon).", "DD-RSH-CAM band edges of the host in our DFT code (10 atoms): 16 s on 16 vCPUs (AMD EPYC).", "DD-RSH-CAM relaxation of the host's own cell in our DFT code (10 atoms): 51 s on 8 vCPUs (AMD EPYC).", "DD-RSH-CAM band edges of the host in our DFT code (10 atoms): 34 s on 8 vCPUs (AMD EPYC).", "HSE06 relaxation, with a search for lower states, in our DFT code (81 atoms): 18 s on one H100.", "DD-RSH-CAM relaxation, with a search for lower states, in our DFT code (81 atoms): 24 s on one H100.", "HSE06 single point of a reference in our DFT code (1 atoms): 16 s on 8 vCPUs (AMD EPYC).", "r²SCAN single point, with a search for lower states, in our DFT code, 2 runs (80 to 81 atoms): 33 to 56 s each on 8 vCPUs (AMD EPYC, AMD EPYC 9755).", "r²SCAN single point of a reference in our DFT code (1 atoms): 4 s on 8 vCPUs (AMD EPYC)."]}